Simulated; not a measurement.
{"formula": "Ba2EuB6O12", "space_group": "R-3", "property": "relaxed structure and formation energy", "method": {"name": "r²SCAN", "program": "dft", "known_error": "On oxides and halides in our tests, it missed measured formation enthalpies by 0.07 eV per atom and volumes by 1% on average. Its competing phases and elements may have used any of our builds. Put on one zero, their energies agreed within 0.13 meV per atom in nine of ten, but about one magnetic run in fifty ended in another state."}, "notes": ["A learned potential took the relaxation's first steps, and DFT finished it. No distortion of lower symmetry was looked for, except any that an order of spins or orbitals brings, so the crystal may be unstable against one.", "The hull is built from a list of measured and predicted phases of these elements, in the same method. Most of those were relaxed by a learned potential and then loosely by DFT, which in a few left the potential's cell as it was.", "A label such as O1 counts that element's sites, in the structure's order.", "Our list of phases has no other structure of this formula, so none was compared.", "r²SCAN can make the volume of a compound of divalent Eu 5% too small.", "r²SCAN can choose the wrong magnetic order, or give one to a crystal that really has none."], "caution": "Some of these results are doubtful; see the notes after them.", "structure": {"cell": {"a": 7.213, "c": 18.465}, "sites": [["Ba", "6c", 0, 0, 0.2046], ["Eu", "3a", 0, 0, 0], ["B", "18f", 0.0407, 0.2147, 0.5806], ["O", "18f", -0.0048, 0.7404, 0.0907], ["O", "18f", 0.0391, 0.2079, 0.4173]], "relaxed_in": "r²SCAN", "before_relaxation": {"source": "a guess, made by putting other elements into another crystal's structure, and relaxing or resizing it with learned potentials", "space_group": "R-3", "cell": {"a": 7.235, "c": 18.228}, "sites": [["Ba", "6c", 0, 0, 0.2068], ["Eu", "3a", 0, 0, 0], ["B", "18f", 0.0457, 0.2163, 0.5792], ["O", "18f", 0.0006, 0.7486, 0.0907], ["O", "18f", 0.0437, 0.2089, 0.4193]]}}, "values": {"formation_energy_eV_per_atom": -2.89, "energy_above_hull_meV_per_atom": 4, "cohesive_energy_eV_per_atom": 6.58, "band_gap_eV": 0.2, "gap_is_direct": false, "least_direct_gap_eV": 0.22, "density_g_per_cm3": 4.09, "volume_Å3_per_atom": 13.21, "magnetic_order": "ferromagnetic", "kind_of_order_is_decided_in_this_method": false, "net_moment_μB_per_formula_unit": 7.0, "dimensions_of_bonding": 3, "is_polar": false, "nearest_neighbours_Å": {"B–O": 1.32, "Eu–O": 2.5, "Ba–O": 2.79}, "neighbours": {"Ba": "9 O (3 at 2.79, 3 at 2.80 and 3 at 3.02 Å)", "Eu": "6 O at 2.50 Å [EuO₆ octahedron, angles 80 to 100°]", "B": "3 O (1 at 1.32, 1 at 1.40 and 1 at 1.41 Å)", "O1": "1 B at 1.32 Å, 1 Eu at 2.50 Å and 2 Ba at 2.79 and 2.80 Å", "O2": "2 B at 1.40 and 1.41 Å (123° apart) and 1 Ba at 3.02 Å"}, "shortest_distances_of_other_pairs_Å": {"Ba–B": 3.31, "Ba–Eu": 3.78}, "lowest_mixture_of_other_formulas": [{"formula": "BaB2O4", "space_group": "P2_1/c", "share_of_atoms": 0.466, "formation_energy_eV_per_atom": -2.903, "structure_is_from": "our own calculations"}, {"formula": "BaB4O7", "space_group": "Pnma", "share_of_atoms": 0.344, "formation_energy_eV_per_atom": -2.807, "structure_is_from": "the Materials Project"}, {"formula": "Eu12O3(BO3)8", "space_group": "P-62m", "share_of_atoms": 0.182, "formation_energy_eV_per_atom": -3.142, "structure_is_by_analogy": true}, {"formula": "EuB6", "space_group": "Pm-3m", "share_of_atoms": 0.008, "formation_energy_eV_per_atom": -0.55, "structure_is_from": "the Materials Project"}], "energy_above_that_mixture_meV_per_atom": 4}, "notes_on_the_results": {"notes": ["Through its 9 O, Ba shares a face with 1 Eu, edges with 3 Ba and 3 B, and corners with 3 Eu and 6 B. Through its 6 O, Eu shares faces with 2 Ba, and corners with 6 Ba and 6 B. Through its 3 O, B shares an edge with 1 Ba, and corners with 2 Ba, 1 Eu and 2 B (B–O–B 123°).", "The formation energy is relative to bcc Ba, distorted bcc Eu (antiferromagnetic in r²SCAN), α-rhombohedral B and O₂ molecules.", "The BaB₂O₄ in the mixture lies 8 meV per atom below a measured form, which is in space group R3c (COD 2015570).", "The relaxed crystal is itself among the listed phases, one built by analogy with a form of Ba₂CaB₆O₁₂.", "The magnetic order is undecided, since the lowest states are too close to rank with confidence. The spins lie 7.2 Å or more apart and hardly couple, so they would be paramagnetic at all but the lowest temperatures.", "The band gap is indirect, from the zone-boundary point k = (0.5, 0, 0.5) to Γ. Both edges of the gap belong to the majority spin. The least direct gap within one spin lies at Γ. r²SCAN puts europium's filled 4f states too high, so the real gap may be much wider than r²SCAN's. Here k is in the reciprocal axes of the conventional cell."]}, "run_times": {"relaxation_and_ground_state": ["The learned potential PET-OMat, first guess at the structure, which DFT may not use (21 atoms): 9 s on 4 vCPUs (AMD EPYC).", "r²SCAN single point, 2 runs (21 atoms, 50 k-points, spin-polarised): 15 s (light settings) and 20 s on 4 vCPUs (Intel Xeon).", "r²SCAN single point, 8 runs (spin-polarised): from 13 s (42 atoms, 25 k-points, light settings) to 38 s (42 atoms, 32 k-points, light settings) on 16 vCPUs (Intel Xeon), summing to 2.9 min.", "r²SCAN relaxation (21 atoms, 5×5×5 k-mesh, spin-polarised, 7 steps): 26 s on 16 vCPUs (Intel Xeon).", "r²SCAN single point with band energies, 2 runs (21 atoms, 150 k-points, spin-polarised): 27 s (bands at 41 k-points) and 33 s (bands at 90 k-points) on 16 vCPUs (Intel Xeon).", "Together these used 71 vCPU-minutes."]}}